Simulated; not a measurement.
{"material": "amorphous Si₅₃Mg₃₉La₈ oxynitride with 15% N", "nominal_atomic_percent": {"La": 3.25, "Mg": 15.85, "N": 8.9, "O": 50.45, "Si": 21.54}, "how_its_cells_were_made": "The learned potential PET-MAD-S 1.6 cooled 6 melts of about 100 atoms (starting temperature 3700 to 4000 K) at 82 to 89 K/ps, with its pressure corrected to DFT's, to 45% of their starting temperature, and then to 300 K in a few ps. VASP, in r²SCAN+rVV10 without spin, then relaxed each glass's atoms and volume at 0 K. Springs kept the hot anions from pairing. So fast a quench leaves more disorder than a real glass has, and the composition may really crystallise or unmix.", "cells": 6, "density": {"method": "The volume that VASP's r²SCAN+rVV10 gave after the learned potential's quench.", "known_error": "It was 4% from the measured density (root mean square) in 45 oxide glasses and dense films.", "g_per_cm3": 3.21}, "thermal_conductivity": {"method": "Calculated by the harmonic theory of Allen and Feldman, in r²SCAN+rVV10 without spin, by our plane-wave PAW DFT code. That relaxed each cell's atoms again at its volume, to 0.003 eV/Å, and found its force constants by perturbation theory, at 500 eV and Γ. They were interpolated to 4×4×4 wavevectors, with the long-ranged forces of the Born charges. A mode's diffusivity sums its couplings to the others by the heat flux, and we gave that sum's delta function a Gaussian's standard deviation of 1.4 to 1.5 meV, which is four spacings of the lower half of the modes. The modes have Bose–Einstein statistics, and the structure is frozen at every temperature. Anharmonicity, the long free paths of sound waves, any electrons' heat and a film's interfaces are left out.", "known_error": "It usually reads low, and it failed its check on films. For about 55 bulk oxide glasses at room temperature, it gave a median 0.8 of the measured value, and 0.65 to 1.1 for eight in ten. About a quarter of those were measured as diffusivities, which we multiplied by our own heat capacities. For 19 oxide and nitride films the median was 0.8 too, but that range was 0.5 to 1.6, and it predicted the changes between one laboratory's films no better than assuming none. In–Zn and In–Ga–Zn oxides read 0.45 to 0.75, and no oxide of Hf or Zr could be checked. Other temperatures are nearly unchecked, and the cold values can be much lower still, as Si₃N₄'s was at 100 K.", "numerical_tests": "In tests on three to fourteen oxide cells each, other k-points, a higher cutoff or HSE06 moved the value at 300 K by under 2%. Twice the atoms moved Al₂O₃'s by 2%, and SiO₂'s by −1 ± 8%. VASP's force constants, with our own sum, agreed within 3% in two cells.", "cautions": ["Some of these results are doubtful; see the notes after them."], "at_300_k_w_per_m_k": 0.982, "its_standard_error_over_the_cells": 0.02, "by_cell_at_300_k_w_per_m_k": {"1": 0.941, "2": 1.03, "3": 1.03, "4": 0.898, "5": 1.02, "6": 0.972}, "thermal_diffusivity_at_300_k_mm2_per_s": 0.447, "by_temperature_w_per_m_k": {"100 K": 0.452, "150 K": 0.659, "200 K": 0.805, "250 K": 0.908, "300 K": 0.982, "400 K": 1.08, "500 K": 1.14, "600 K": 1.17}, "notes_on_the_results": {"cautions": ["In cell 2, some interpolated modes away from Γ are imaginary, and are left out."]}}, "minimum_thermal_conductivity": {"method": "Cahill and Pohl's formula, for comparison, with the speeds of sound from Voigt's averages of VASP's r²SCAN+rVV10 elastic constants. For those a learned potential proposed how the ions follow a strain.", "known_error": "For about 75 oxides and nitrides, the value at 300 K was a median 1.0 times the measured one, and 0.7 to 1.6 for eight in ten. Such cells' Young's moduli average about a fifth under the measured ones, so the speeds are probably a tenth low.", "longitudinal_and_transverse_speeds_km_per_s": [6.55, 3.49], "at_300_k_w_per_m_k": 1.2, "at_high_temperature_w_per_m_k": 1.4}, "thermodynamics": {"method": "Our harmonic sums over the same r²SCAN+rVV10 modes of our DFT code, at constant volume.", "known_error": "They weren't checked against measurements. They leave out anharmonicity, expansion, the glass transition and the configurational entropy.", "heat_capacity_j_per_g_k": {"100 K": 0.237, "150 K": 0.384, "200 K": 0.506, "250 K": 0.604, "300 K": 0.683, "400 K": 0.797, "500 K": 0.869, "600 K": 0.916}, "vibrational_entropy_at_300_k_j_per_k_and_mole_of_atoms": 15.1, "zero_point_energy_mev_per_atom": 91.2}, "vibrations": {"method": "Our sums over the same harmonic r²SCAN+rVV10 modes and Allen–Feldman diffusivities of our DFT code, with the cells pooled. A participation ratio is 1 where all atoms share a mode's energy equally.", "known_error": "They weren't checked against measurements. In four cells of various glasses, VASP's wavenumbers agreed within about 5 cm⁻¹ (root mean square). So small a cell describes the lowest band poorly, and overstates a localised mode's participation ratio.", "columns": ["per cent of the modes", "their mean diffusivity in mm²/s", "per cent of the conductivity at 300 K", "their mean participation ratio at Γ", "per cent of the infrared intensity at Γ, by the Born charges of every cell"], "by_wavenumber_per_cm": {"0 to 100": [4.9, 0.824, 13.8, 0.2, 0.9], "100 to 200": [12.9, 0.599, 25.5, 0.41, 2.6], "200 to 300": [14.9, 0.504, 23.0, 0.44, 5.0], "300 to 400": [13.8, 0.444, 16.8, 0.45, 7.5], "400 to 500": [12.7, 0.343, 10.4, 0.46, 10.4], "500 to 600": [10.2, 0.28, 5.8, 0.38, 10.1], "600 to 700": [5.7, 0.164, 1.5, 0.25, 5.1], "700 to 800": [4.3, 0.117, 0.6, 0.16, 5.8], "800 to 900": [5.2, 0.116, 0.6, 0.13, 15.5], "900 to 1000": [8.0, 0.179, 1.1, 0.18, 21.4], "1000 to 1100": [5.7, 0.222, 0.7, 0.15, 11.2], "1100 to 1200": [1.8, 0.194, 0.2, 0.06, 4.3], "1200 to 1300": [0.1, 0.113, 0.0, 0.02, 0.2]}}, "dielectric_response": {"method": "Perturbation theory in r²SCAN+rVV10 by our DFT code, on a shifted 2×2×2 mesh, with the ions' part from the harmonic modes at Γ. One soft mode can dominate that part in a cell, so these are medians over every cell.", "known_error": "These weren't themselves checked against measurements. In 356 oxide cells both constants were a median 2% above those of a method in VASP, whose static constant erred by about 25% against measured oxides. That one was 1.6 to 1.8 times too high for five of nine films with much La or Zr, and only 0.4 to 0.6 of the four highest measured constants, those of Nb₂O₅, SrTa₂O₆, LaLuO₃ and a bismuth borate.", "electronic_dielectric_constant": 2.91, "static_dielectric_constant": 9.47, "mean_born_charges_e": {"La": 3.91, "Mg": 2.07, "N": -2.14, "O": -1.82, "Si": 3.07}}, "run_times": ["r²SCAN+rVV10 relaxation, perturbation theory with a field and Allen–Feldman sums in our DFT code, 6 runs (96 to 101 atoms): 378 to 476 s each on 16 vCPUs (AMD EPYC, Intel Xeon)."]}